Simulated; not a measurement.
{"case": "Pb in place of Ge or Si at the interface of Ge on Si₀.₂₅Ge₀.₇₅(001)", "method": "The results below are calculated by density functional theory, and not measured. Each follows the name of its functional. The learned potential PET-MAD relaxed 184 starting structures. From its lowest and displacements of the best, r²SCAN in our DFT code (PAW, 500 eV, Gaussian smearing of 0.1 eV) relaxed 23 to 0.02 eV/Å on a shifted 3×3 k-mesh, and gave the listed sites' values on 7×7. The cell keeps the clean superlattice's size. HSE06, also in our DFT code, ran on the whole cell at r²SCAN's structures. Its value is its difference from r²SCAN on 2×2, added to r²SCAN's. Taking that on 2×2 with another shift instead moves the energies and shifts that are given by up to 0.01 eV. Band edges are the bulk crystal's in the same functional, placed in the cell by the potential at its atoms. For the lower density, only each region's lowest site, and any undistorted rival of a distorted one, were relaxed again by r²SCAN in a wider cell, with spin where they had it and values on 4×4. The meshes leave a change of under about 0.03 eV between the densities unresolved. A site has spin only where a moment is given. Nothing has spin–orbit coupling.", "check_against_measurements": "Eight partition energies, of B, P and As between Si or Ge and SiGe and of Be and Zn at junctions on GaAs and InP, were compared with values worked out from measured concentrations, after scaling to the measured alloy where that differed. r²SCAN had the preferred side right in all eight and missed them by 0.05 eV (root mean square), and HSE06 by 0.07 eV, against 0.12 eV for guessing no preference. Arsenic was tested only against Ge, and the values on Si are means over two ordered alloys, of which that with 25% Ge gave P no preference. No measurement tested the segregation energies to the interface itself, the shifts, the offsets, any interstitial, any other dopant or host, or any other sort of junction.", "numerical_checks": "In 13 cases at such junctions, r²SCAN single points in VASP came within 0.02 eV of our DFT code's for one segregation energy each and any shift, and a finer k-mesh moved those by up to 0.02 eV. A longer search found no lower site for that energy. In eight more, with Li, Na, Cu, Br, Tl, Pb, Sc and Cd, r²SCAN in VASP came within 0.03 eV.", "limits": "This is one ordered interface at 0 K, with one dopant atom in each cell. It has no steps, dislocations, vacancies, clusters or second phases, which can dominate a real sample, and nothing tests whether so much of the dopant would dissolve.", "interface": "Calculated figures here are r²SCAN's, unless another method is named. The cell is a coherent (001) superlattice of 28 Å of Si₀.₂₅Ge₀.₇₅ and 29 Å of Ge, in the diamond structure, at r²SCAN's lattice constant of Si₀.₂₅Ge₀.₇₅ (a = 5.610 Å). The Ge is compressed by 1.2% in the plane. The Si₀.₂₅Ge₀.₇₅ is an ordered stand-in for the random alloy, in which every atom has one Si and three Ge neighbours. Its planes come in pairs, alternately of pure Ge and half Si, and it ends at both faces in one plane of pure Ge. The atoms and the period were relaxed in r²SCAN from the ideal lattice's sites. No intermixed or stepped interface was tried, and there are no dislocations.", "definitions": "The segregation energy is that of the cell with Pb on the lowest site found at the interface, less that with it on the lowest found in one side's interior, both in place of Ge or Si. It is negative where the dopant prefers the interface, which reaches from about 3.7 Å under the boundary to 2.9 Å over it. The boundary is the height at which Si₀.₂₅Ge₀.₇₅, below, meets Ge. The energies in sites count from that lowest site at the interface. Every cell is neutral and has one dopant, so in an interior too the dopants form a sheet. Its carriers can pass to the other side, 1 to 2 nm away, so that reference isn't a bulk crystal's at a set Fermi level. The shift is the rise that the dopant gives to the bands of Ge against those of Si₀.₂₅Ge₀.₇₅, from the electrostatic potential at each side's deep atoms, followed along its slope to the boundary. Only one of the cell's two interfaces is doped. An offset is the edge of Ge less that of Si₀.₂₅Ge₀.₇₅. Pb was also tried as an interstitial, with DFT only where the potential put that near the lowest. Sites that replace different atoms are compared at the chemical potentials that the crystals SiGe₃ and Ge set.", "warnings": ["The alloy is one ordered arrangement. In r²SCAN two such alloys on Si departed from a steady trend with Ge by about 0.1 eV in the conduction offset and 0.06 eV in donors' energies, so smaller values needn't have a random alloy's sign."], "dopant_density_in_1e14_per_cm2": 1.59, "segregation_energy_eV": {"from the interior of Si₀.₂₅Ge₀.₇₅": {"r2SCAN": -0.03, "HSE06": -0.02}, "from the interior of Ge": {"r2SCAN": -0.01, "HSE06": -0.01}}, "band_offset_shift_eV": {"r2SCAN": 0.0, "HSE06": 0.0}, "lowest_site_at_the_interface": {"relaxed_in": "r2SCAN", "place": "the second atomic layer of Ge", "sort": "in place of Ge", "height_over_the_boundary_A": 2.1, "neighbours": "4 Ge at 2.62 Å", "replaces_atom": 85}, "partition_energy_eV": {"inside Ge less inside Si₀.₂₅Ge₀.₇₅": {"r2SCAN": -0.02, "HSE06": -0.01}}, "band_offsets_eV": {"r2SCAN": {"clean": {"valence": 0.2, "conduction": 0.07}, "doped": {"valence": 0.2, "conduction": 0.07}}, "HSE06": {"clean": {"valence": 0.21, "conduction": 0.06}, "doped": {"valence": 0.21, "conduction": 0.06}}}, "at_a_lower_density_in_r2SCAN": {"dopant_density_in_1e14_per_cm2": 0.79, "segregation_energy_eV": {"from the interior of Si₀.₂₅Ge₀.₇₅": 0.0, "from the interior of Ge": -0.01}, "band_offset_shift_eV": 0.0, "neighbours_at_the_interface": "4 Ge at 2.63 Å"}, "sites": [{"relaxed_in": "r2SCAN", "place": "the interior of Si₀.₂₅Ge₀.₇₅", "sort": "in place of Ge", "height_over_the_boundary_A": -16.1, "neighbours": "1 Si at 2.59 Å and 3 Ge at 2.62 Å", "replaces_atom": 33, "counts_as_the_interface": false, "energy_eV": {"r2SCAN": 0.04}}, {"relaxed_in": "r2SCAN", "place": "the interior of Si₀.₂₅Ge₀.₇₅", "sort": "in place of Si", "height_over_the_boundary_A": -14.7, "neighbours": "1 Si at 2.59 Å and 3 Ge at 2.62 Å", "replaces_atom": 37, "counts_as_the_interface": false, "energy_eV": {"r2SCAN": 0.03, "HSE06": 0.02}}, {"relaxed_in": "r2SCAN", "place": "the sixth atomic layer of Si₀.₂₅Ge₀.₇₅", "sort": "in place of Si", "height_over_the_boundary_A": -7.7, "neighbours": "1 Si at 2.59 Å and 3 Ge at 2.62 Å", "replaces_atom": 57, "counts_as_the_interface": false, "energy_eV": {"r2SCAN": 0.03}}, {"relaxed_in": "r2SCAN", "place": "the third atomic layer of Si₀.₂₅Ge₀.₇₅", "sort": "in place of Ge", "height_over_the_boundary_A": -3.5, "neighbours": "1 Si at 2.59 Å and 3 Ge at 2.62 Å", "replaces_atom": 71, "counts_as_the_interface": true, "energy_eV": {"r2SCAN": 0.03}, "band_offset_shift_eV": {"r2SCAN": 0.0}}, {"relaxed_in": "r2SCAN", "place": "the second atomic layer of Si₀.₂₅Ge₀.₇₅", "sort": "in place of Ge", "height_over_the_boundary_A": -2.1, "neighbours": "1 Si at 2.59 Å and 3 Ge at 2.62 Å", "replaces_atom": 75, "counts_as_the_interface": true, "energy_eV": {"r2SCAN": 0.02}, "band_offset_shift_eV": {"r2SCAN": 0.0}}, {"relaxed_in": "r2SCAN", "place": "the first atomic layer of Si₀.₂₅Ge₀.₇₅", "sort": "in place of Ge", "height_over_the_boundary_A": -0.7, "neighbours": "1 Si at 2.59 Å and 3 Ge at 2.62 Å", "replaces_atom": 77, "counts_as_the_interface": true, "energy_eV": {"r2SCAN": 0.04}, "band_offset_shift_eV": {"r2SCAN": -0.01}}, {"relaxed_in": "r2SCAN", "place": "the first atomic layer of Ge", "sort": "in place of Ge", "height_over_the_boundary_A": 0.7, "neighbours": "4 Ge at 2.62 Å", "replaces_atom": 81, "counts_as_the_interface": true, "energy_eV": {"r2SCAN": 0.01, "HSE06": 0.01}, "band_offset_shift_eV": {"r2SCAN": 0.0, "HSE06": 0.0}}, {"relaxed_in": "r2SCAN", "place": "the second atomic layer of Ge", "sort": "in place of Ge", "height_over_the_boundary_A": 2.1, "neighbours": "4 Ge at 2.62 Å", "replaces_atom": 85, "counts_as_the_interface": true, "energy_eV": {"r2SCAN": 0.0, "HSE06": 0.0}, "band_offset_shift_eV": {"r2SCAN": 0.0, "HSE06": 0.0}}, {"relaxed_in": "r2SCAN", "place": "the interior of Ge", "sort": "in place of Ge", "height_over_the_boundary_A": 13.6, "neighbours": "4 Ge at 2.62 Å", "replaces_atom": 117, "counts_as_the_interface": false, "energy_eV": {"r2SCAN": 0.01, "HSE06": 0.01}}], "change_in_an_electrons_potential_energy": {"about": "In r²SCAN, with the dopant on that lowest site: the median over the other atoms in slices of 4 Å, against the deep atoms of Si₀.₂₅Ge₀.₇₅.", "height_over_the_boundary_A": [-26, -22, -18, -14, -11, -6, -2, 2, 6, 10, 14, 18, 22, 26], "eV": [0.0, 0.0, 0.0, 0.0, 0.0, 0.0, -0.02, 0.0, -0.01, 0.0, 0.0, 0.0, 0.0, 0.0]}, "structures": {"about": "Cartesian positions in Å, both relaxed in r²SCAN. The doped one has the lowest site at the interface, and began from PET-MAD's relaxed structure. Atoms count from 1.", "cell": [[7.9337, 0.0, 0.0], [0.0, 7.9337, 0.0], [0.0, 0.0, 56.6369]], "boundary_z": 28.04, "clean": ["Ge 3.970 2.015 0.713", "Ge 0.004 5.982 0.713", "Ge 3.971 5.920 0.713", "Ge 0.004 1.953 0.713", "Si 0.030 0.001 2.122", "Si 3.997 3.967 2.122", "Ge 3.938 0.001 2.108", "Ge -0.028 3.967 2.108", "Si 1.968 0.000 3.495", "Si 5.935 3.967 3.495", "Ge 5.970 0.001 3.479", "Ge 2.004 3.967 3.479", "Ge 1.986 1.965 4.889", "Ge 5.952 5.932 4.889", "Ge 1.985 5.969 4.889", "Ge 5.952 2.003 4.889", "Ge 3.969 2.007 6.322", "Ge 0.002 5.974 6.322", "Ge 3.969 5.927 6.322", "Ge 0.002 1.960 6.322", "Si 0.023 0.000 7.724", "Si 3.990 3.967 7.724", "Ge 3.944 0.000 7.723", "Ge -0.023 3.967 7.723", "Si 1.964 0.000 9.097", "Si 5.931 3.967 9.097", "Ge 5.973 0.000 9.094", "Ge 2.006 3.967 9.094", "Ge 1.984 1.962 10.497", "Ge 5.951 5.929 10.497", "Ge 1.984 5.972 10.497", "Ge 5.950 2.005 10.497", "Ge 3.967 2.005 11.931", "Ge 0.001 5.972 11.931", "Ge 3.967 5.928 11.930", "Ge 0.000 1.961 11.930", "Si 0.020 0.000 13.332", "Si 3.988 3.967 13.331", "Ge 3.945 0.000 13.333", "Ge -0.022 3.967 13.333", "Si 1.962 0.000 14.704", "Si 5.929 3.967 14.705", "Ge 5.972 -0.001 14.704", "Ge 2.006 3.966 14.704", "Ge 1.983 1.961 16.106", "Ge 5.949 5.928 16.106", "Ge 1.982 5.972 16.105", "Ge 5.949 2.005 16.106", "Ge 3.966 2.004 17.539", "Ge -0.001 5.971 17.539", "Ge 3.966 5.928 17.539", "Ge -0.001 1.961 17.539", "Si 0.019 0.000 18.939", "Si 3.986 3.966 18.939", "Ge 3.944 -0.001 18.942", "Ge -0.023 3.966 18.942", "Si 1.960 -0.001 20.312", "Si 5.927 3.966 20.312", "Ge 5.972 -0.001 20.313", "Ge 2.005 3.966 20.313", "Ge 1.981 1.960 21.714", "Ge 5.948 5.926 21.714", "Ge 1.981 5.973 21.714", "Ge 5.948 2.006 21.714", "Ge 3.964 2.002 23.147", "Ge -0.003 5.969 23.147", "Ge 3.964 5.931 23.147", "Ge -0.003 1.964 23.147", "Si 0.015 0.000 24.541", "Si 3.982 3.966 24.541", "Ge 3.946 -0.001 24.557", "Ge -0.021 3.966 24.557", "Si 1.952 -0.001 25.914", "Si 5.919 3.966 25.914", "Ge 5.978 -0.001 25.928", "Ge 2.011 3.966 25.929", "Ge 1.978 1.952 27.324", "Ge 5.945 5.919 27.324", "Ge 1.978 5.980 27.323", "Ge 5.945 2.013 27.323", "Ge 3.962 1.975 28.755", "Ge -0.005 5.942 28.755", "Ge 3.962 5.959 28.755", "Ge -0.005 1.992 28.755", "Ge -0.013 0.000 30.176", "Ge 3.954 3.967 30.176", "Ge 3.972 0.000 30.192", "Ge 0.005 3.967 30.192", "Ge 1.976 0.000 31.605", "Ge 5.943 3.967 31.606", "Ge 5.951 0.000 31.622", "Ge 1.984 3.967 31.621", "Ge 1.980 1.980 33.043", "Ge 5.947 5.946 33.044", "Ge 1.980 5.954 33.043", "Ge 5.947 1.987 33.043", "Ge 3.964 1.982 34.473", "Ge -0.003 5.949 34.473", "Ge 3.964 5.952 34.473", "Ge -0.003 1.985 34.473", "Ge -0.004 0.001 35.902", "Ge 3.963 3.967 35.901", "Ge 3.966 0.000 35.904", "Ge -0.001 3.967 35.904", "Ge 1.981 0.000 37.332", "Ge 5.948 3.967 37.331", "Ge 5.949 0.000 37.334", "Ge 1.982 3.967 37.334", "Ge 1.982 1.983 38.762", "Ge 5.948 5.950 38.762", "Ge 1.981 5.951 38.762", "Ge 5.948 1.984 38.762", "Ge 3.965 1.984 40.192", "Ge -0.002 5.950 40.192", "Ge 3.965 5.951 40.192", "Ge -0.002 1.984 40.192", "Ge -0.001 0.000 41.621", "Ge 3.966 3.967 41.622", "Ge 3.966 0.000 41.622", "Ge -0.001 3.967 41.622", "Ge 1.983 0.001 43.051", "Ge 5.950 3.967 43.052", "Ge 5.950 0.001 43.051", "Ge 1.983 3.968 43.051", "Ge 1.983 1.985 44.481", "Ge 5.950 5.951 44.481", "Ge 1.983 5.951 44.481", "Ge 5.950 1.984 44.481", "Ge 3.966 1.984 45.911", "Ge 0.000 5.951 45.911", "Ge 3.966 5.950 45.911", "Ge 0.000 1.983 45.911", "Ge 0.001 0.000 47.342", "Ge 3.968 3.967 47.342", "Ge 3.966 0.001 47.340", "Ge 0.000 3.967 47.340", "Ge 1.985 0.001 48.772", "Ge 5.952 3.968 48.772", "Ge 5.949 0.001 48.769", "Ge 1.983 3.968 48.769", "Ge 1.984 1.986 50.200", "Ge 5.951 5.953 50.200", "Ge 1.985 5.950 50.200", "Ge 5.951 1.983 50.200", "Ge 3.968 1.988 51.630", "Ge 0.001 5.955 51.630", "Ge 3.968 5.947 51.630", "Ge 0.001 1.980 51.630", "Ge 0.006 0.001 53.068", "Ge 3.972 3.967 53.068", "Ge 3.965 0.000 53.051", "Ge -0.002 3.968 53.052", "Ge 1.995 0.001 54.497", "Ge 5.961 3.967 54.498", "Ge 5.944 0.001 54.481", "Ge 1.976 3.968 54.481", "Ge 1.987 1.993 55.918", "Ge 5.954 5.960 55.918", "Ge 1.987 5.942 55.918", "Ge 5.954 1.975 55.918"], "doped": ["Ge 3.989 2.023 0.689", "Ge 0.022 5.990 0.689", "Ge 3.989 5.929 0.689", "Ge 0.022 1.962 0.689", "Si 0.049 0.009 2.095", "Si 4.016 3.976 2.095", "Ge 3.957 0.009 2.080", "Ge -0.010 3.976 2.080", "Si 1.987 0.009 3.464", "Si 5.954 3.976 3.464", "Ge 5.989 0.009 3.449", "Ge 2.022 3.976 3.449", "Ge 2.004 1.974 4.855", "Ge 5.971 5.941 4.855", "Ge 2.004 5.978 4.855", "Ge 5.971 2.011 4.855", "Ge 3.987 2.015 6.284", "Ge 0.021 5.982 6.284", "Ge 3.987 5.936 6.284", "Ge 0.020 1.969 6.284", "Si 0.042 0.009 7.682", "Si 4.008 3.975 7.683", "Ge 3.963 0.009 7.682", "Ge -0.004 3.976 7.681", "Si 1.983 0.009 9.052", "Si 5.950 3.976 9.052", "Ge 5.992 0.008 9.048", "Ge 2.024 3.975 9.049", "Ge 2.002 1.970 10.448", "Ge 5.970 5.938 10.448", "Ge 2.002 5.981 10.448", "Ge 5.970 2.013 10.448", "Ge 3.986 2.013 11.876", "Ge 0.019 5.980 11.878", "Ge 3.986 5.937 11.877", "Ge 0.019 1.969 11.878", "Si 0.039 0.008 13.276", "Si 4.007 3.975 13.272", "Ge 3.964 0.008 13.276", "Ge -0.003 3.975 13.276", "Si 1.982 0.008 14.645", "Si 5.947 3.974 14.642", "Ge 5.990 0.007 14.644", "Ge 2.026 3.974 14.641", "Ge 2.004 1.970 16.040", "Ge 5.967 5.934 16.041", "Ge 2.004 5.978 16.040", "Ge 5.967 2.015 16.041", "Ge 3.985 2.012 17.473", "Ge 0.018 5.975 17.466", "Ge 3.985 5.934 17.474", "Ge 0.018 1.971 17.466", "Si 0.039 0.007 18.855", "Si 4.005 3.973 18.873", "Ge 3.963 0.006 18.872", "Ge -0.003 3.973 18.871", "Si 1.972 0.006 20.230", "Si 5.949 3.972 20.241", "Ge 5.999 0.006 20.230", "Ge 2.022 3.972 20.243", "Ge 1.994 1.960 21.635", "Ge 5.974 5.940 21.633", "Ge 1.994 5.986 21.634", "Ge 5.974 2.006 21.634", "Ge 3.984 1.995 23.050", "Ge 0.017 5.977 23.077", "Ge 3.984 5.954 23.049", "Ge 0.017 1.969 23.078", "Si 0.034 0.006 24.477", "Si 4.003 3.975 24.403", "Ge 3.966 0.007 24.482", "Ge -0.002 3.973 24.485", "Si 1.974 0.006 25.849", "Si 5.903 3.974 25.799", "Ge 5.994 0.007 25.864", "Ge 2.067 3.975 25.810", "Ge 2.023 1.985 27.230", "Ge 5.934 5.902 27.231", "Ge 2.023 5.962 27.232", "Ge 5.935 2.045 27.230", "Ge 3.980 1.986 28.714", "Ge 0.013 5.824 28.593", "Ge 3.980 5.966 28.715", "Ge 0.014 2.117 28.595", "Pb 0.011 0.002 30.141", "Ge 3.974 3.975 30.140", "Ge 3.996 0.009 30.168", "Ge 0.025 3.971 30.147", "Ge 2.121 0.012 31.699", "Ge 5.959 3.978 31.577", "Ge 5.852 0.010 31.717", "Ge 2.006 3.978 31.591", "Ge 2.024 2.020 33.068", "Ge 5.938 5.929 33.070", "Ge 2.025 5.937 33.067", "Ge 5.939 2.028 33.069", "Ge 3.981 2.032 34.523", "Ge 0.016 5.958 34.469", "Ge 3.980 5.924 34.525", "Ge 0.016 2.001 34.469", "Ge 0.014 0.013 35.898", "Ge 3.983 3.977 35.978", "Ge 3.984 0.012 35.907", "Ge 0.020 3.979 35.910", "Ge 1.997 0.012 37.335", "Ge 5.985 3.979 37.363", "Ge 5.969 0.012 37.337", "Ge 1.986 3.979 37.367", "Ge 1.993 1.988 38.778", "Ge 5.974 5.969 38.776", "Ge 1.993 5.970 38.777", "Ge 5.974 1.989 38.777", "Ge 3.984 1.993 40.197", "Ge 0.017 5.970 40.210", "Ge 3.984 5.965 40.197", "Ge 0.016 1.987 40.211", "Ge 0.017 0.011 41.643", "Ge 3.984 3.979 41.623", "Ge 3.985 0.012 41.628", "Ge 0.017 3.979 41.628", "Ge 2.005 0.011 43.061", "Ge 5.967 3.978 43.054", "Ge 5.964 0.011 43.061", "Ge 2.001 3.978 43.054", "Ge 2.003 1.997 44.484", "Ge 5.967 5.960 44.485", "Ge 2.003 5.960 44.484", "Ge 5.967 1.996 44.484", "Ge 3.985 1.996 45.913", "Ge 0.018 5.961 45.910", "Ge 3.985 5.958 45.913", "Ge 0.018 1.994 45.909", "Ge 0.020 0.011 47.338", "Ge 3.986 3.977 47.342", "Ge 3.985 0.011 47.336", "Ge 0.018 3.978 47.336", "Ge 2.004 0.010 48.765", "Ge 5.972 3.977 48.767", "Ge 5.968 0.010 48.763", "Ge 2.000 3.977 48.764", "Ge 2.003 1.995 50.192", "Ge 5.970 5.962 50.192", "Ge 2.003 5.959 50.192", "Ge 5.970 1.992 50.192", "Ge 3.987 1.997 51.618", "Ge 0.020 5.964 51.619", "Ge 3.987 5.956 51.618", "Ge 0.020 1.989 51.619", "Ge 0.024 0.010 53.054", "Ge 3.991 3.977 53.053", "Ge 3.983 0.010 53.037", "Ge 0.016 3.977 53.037", "Ge 2.013 0.009 54.480", "Ge 5.980 3.976 54.480", "Ge 5.962 0.009 54.464", "Ge 1.995 3.976 54.463", "Ge 2.005 2.002 55.898", "Ge 5.972 5.969 55.898", "Ge 2.005 5.951 55.898", "Ge 5.972 1.984 55.897"]}, "run_times": ["r²SCAN relaxation in our DFT code, 24 runs (160 atoms): 164 to 689 s each on 16 vCPUs (AMD EPYC).", "search of the dopant's sites with the learned potential PET-MAD (160 atoms): 507 s on 16 vCPUs (AMD EPYC).", "r²SCAN single point in our DFT code, 12 runs (2 to 160 atoms): 6 to 111 s each on 16 vCPUs (AMD EPYC, Intel Xeon).", "r²SCAN single point in our DFT code, 10 runs (160 atoms): 230 to 658 s each on 32 vCPUs (AMD EPYC, Intel Xeon).", "HSE06 single point in our DFT code, 10 runs (160 atoms): 110 to 204 s each on 32 vCPUs (AMD EPYC).", "HSE06 single point in our DFT code, 2 runs (2 to 8 atoms): 11 to 18 s each on 16 vCPUs (AMD EPYC).", "r²SCAN relaxation in our DFT code, 4 runs (320 atoms): 189 to 466 s each on 32 vCPUs (AMD EPYC).", "r²SCAN single point in our DFT code, 4 runs (320 atoms): 336 to 797 s each on 60 vCPUs (AMD EPYC, Intel Xeon).", "r²SCAN band edges of a bulk crystal in our DFT code, 4 runs (2 to 8 atoms): 4 to 10 s each on 16 vCPUs (AMD EPYC).", "HSE06 band edges of a bulk crystal in our DFT code, 2 runs (2 to 8 atoms): 7 to 23 s each on 16 vCPUs (AMD EPYC)."]}